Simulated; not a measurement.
{"formula": "CuTiPS5", "space_group": "P-1", "property": "orbital make-up of the electronic states", "method": {"name": "r²SCAN+rVV10, with Löwdin's projections of the states", "program": "our DFT code", "known_error": "In our tests on 61 crystals, our DFT code and VASP agreed within 0.05 eV on a centre and 1 point on a share nine times in ten, but another choice of orbitals often changes a share by 10 to 60% of itself, and typically moves a centre by 0.1 eV, or by 0.3 for an early metal's d and 0.7 for a metal's p."}, "notes": ["Our DFT code projects the states on free atoms' orbitals, made orthogonal by Löwdin's method, and our own script averages over energy, so counts and shares are approximate.", "A shell's centre is the mean energy of the middle 80% of its filled states, over all its element's atoms, and its marks are the means around their 10% and 90% points. Its count includes its share of the bonds, so a formally empty shell has one too.", "Energies are from the valence-band top, and states are counted down to −12 eV, or −17 for Ti 3d, P 3p and S 3p. A shell may have gaps between its marks, so its centre is a mean and needn't be a level. Weight in a distant band can pull a mark far out, and the centre too.", "The shares of the highest filled and the lowest empty state are means over any states that are degenerate with them. Those within 0.3 eV can differ, since a flatter band nearby can outweigh that state.", "The rest of the states lies in shells that aren't named, such as most elements' outer s, or in no orbital, as between the atoms. Most metals' empty p shells aren't projected on, so their neighbours' counts and shares take in part of that weight.", "The remaining notes are on the crystal's structure and ground state.", "r²SCAN+rVV10 puts Cu's and Ag's filled d levels too high, so such a compound's gap is typically 0.6 to 1.1 eV too narrow, and can close."], "values": {"filled_shells": {"Cu 3d": {"electrons_per_atom": 9.6, "centre_eV": -2.13, "lower_mark_eV": -3.7, "upper_mark_eV": -0.7}, "Ti 3d": {"electrons_per_atom": 2.7, "centre_eV": -2.89, "lower_mark_eV": null, "upper_mark_eV": -0.9}, "P 3p": {"electrons_per_atom": 2.8, "centre_eV": null, "lower_mark_eV": null, "upper_mark_eV": -3.9}, "S 3p": {"electrons_per_atom": 4.5, "centre_eV": -3.12, "lower_mark_eV": -6.2, "upper_mark_eV": -0.8}}, "shares_within_0.3_eV_of_the_valence_band_top_percent": {"S 3p": 70, "Cu 3d": 23, "Ti 3d": 2, "P 3p": 2, "the rest": 3}, "shares_within_0.3_eV_of_the_conduction_band_bottom_percent": {"Ti 3d": 81, "S 3p": 13, "Cu 3d": 1, "the rest": 5}, "shares_of_the_highest_filled_state_percent": {"S 3p": 77, "Cu 3d": 14, "P 3p": 3, "Ti 3d": 2, "the rest": 4}, "shares_of_the_lowest_empty_state_percent": {"Ti 3d": 84, "S 3p": 10, "Cu 3d": 1, "the rest": 5}}, "structure": {"cell": {"a": 6.962, "b": 6.861, "c": 14.636, "alpha": 78.11, "beta": 89.94, "gamma": 76.73}, "sites": [["Cu", "2i", 0.0364, 0.3402, 0.3684], ["Cu", "2i", 0.4458, 0.7389, 0.8579], ["Ti", "2i", 0.2268, 0.4994, 0.4999], ["Ti", "2i", 0.2714, 0.5018, 0], ["P", "2i", 0.0648, 0.2145, 0.1527], ["P", "2i", 0.4638, 0.656, 0.6451], ["S", "2i", 0.0073, 0.4676, 0.884], ["S", "2i", 0.0594, 0.2358, 0.5265], ["S", "2i", 0.0939, 0.0833, 0.2867], ["S", "2i", 0.1505, 0.8641, 0.9231], ["S", "2i", 0.2581, 0.5463, 0.33], ["S", "2i", 0.2782, 0.4518, 0.6703], ["S", "2i", 0.3152, 0.1398, 0.0753], ["S", "2i", 0.4121, 0.8914, 0.706], ["S", "2i", 0.4399, 0.7582, 0.5017], ["S", "2i", 0.4767, 0.6053, 0.0976]], "relaxed_in": "r²SCAN+rVV10", "starting_structure": "a calculated one from the Open Quantum Materials Database"}, "ground_state": {"method": "r²SCAN+rVV10", "program": "our DFT code", "energy_above_hull_meV_per_atom": 0, "magnetic_order": "none"}, "notes_on_the_results": {"notes": ["Part of P 3p lies far down, among the s bands, which pull its lower mark down to −13.6 eV, and can pull its centre too, which comes out at −8.13 eV, so neither is given as a value.", "Part of Ti 3d lies far down, among the s bands, which pull its lower mark down to −8.0 eV, so that isn't given as a value."]}, "run_times": {"this_property": ["Our DFT code, r²SCAN+rVV10 single point with density of states (32 atoms, 75 k-points, 288-point k-mesh for the density of states): 3.0 min on 16 vCPUs (AMD EPYC)."]}}